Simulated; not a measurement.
{"formula": "NbCo2", "space_group": "Fd-3m", "property": "core-level shift in X-ray photoemission", "of": {"line": "Co 2p", "reference": "CoTe₂, in space group 164"}, "method": {"name": "r²SCAN without spin–orbit coupling, with a core electron lifted to the Fermi level on one atom in a supercell of 48 atoms, and the valence electrons relaxed (ΔSCF). Our own script subtracts the reference crystal's result", "program": "VASP 6.6.1", "known_error": "Our only tests on magnets were ten lines of Fe, Co, Ni, NiO, Co₃Sn₂S₂, CuBi₂O₄ and VN (to which r²SCAN gives moments), of which divalent Cu's lay 1.5 eV below the measured one, and the others from 0.7 below to 0.4 above, while in ionic oxides without moments most lines were about 1 eV too high."}, "notes": ["A positive shift is a higher binding energy than the reference's. The initial-state part is from the level's depth in the ground state, and the screening part is positive where the hole is screened less well than in the reference. Satellites, vibrations and surfaces are left out.", "The level's depth is from the crystal's own cell, and the screening part from two runs of the supercell with the same settings, with the hole and without. There the hole's atom is a species of its own, and the others may have softer PAW files.", "The reference was calculated at its structure as relaxed in r²SCAN+rVV10.", "The remaining notes are on the crystal's structure and ground state.", "r²SCAN puts the magnetic metals Cr, Fe and Co too low in energy beside many of their compounds, so one that has been made can seem unstable, most of all where that element is among its competing phases.", "r²SCAN can give a metal moments that are too large, or that the real one lacks, and can choose the wrong order."], "caution": "Some of these results are doubtful; see the notes after them.", "values": {"binding_energy_from_the_fermi_level_eV": 778.56, "binding_energy_shift_eV": 0.5, "initial_state_part_eV": 0.87, "screening_part_eV": -0.37, "counted_from": "the Fermi level", "reference_counted_from": "the Fermi level"}, "structure": {"origin_choice": 2, "cell": {"a": 6.777}, "sites": [["Nb", "8a", 0.125, 0.125, 0.125], ["Co", "16d", 0.5, 0.5, 0.5]], "relaxed_in": "r²SCAN", "starting_structure": "a measured one from the Crystallography Open Database"}, "ground_state": {"method": "r²SCAN", "program": "our DFT code", "energy_above_hull_meV_per_atom": 15, "magnetic_order": "ferromagnetic"}, "notes_on_the_results": {"notes": ["The spins were started in the crystal's ferromagnetic order. The reference, CoTe₂, is calculated with no moments allowed, so any shift includes what the moments themselves do. The calculated moment on Co, if it is real, would split the line into a multiplet. That is left out, since the level is averaged over both spins, so a spectrum's tallest peak may lie elsewhere. The hole changes its atom's valence moment from 1.6 to 0.5 μB. A real line then has satellites, and this is the energy of its best screened part."]}, "run_times": {"this_property": ["VASP, r²SCAN ground state with its core levels, 2 runs: 1.9 min (3 atoms, 3,600 k-points) and 2.1 min (6 atoms, 11×11×11 k-mesh, spin-polarised) on 16 vCPUs (AMD EPYC).", "VASP, r²SCAN ΔSCF core-level binding energy from a ground state and a core-hole run, 2 runs: 18 min (54 atoms, 25 k-points) and 73 min (48 atoms, 4×4×4 k-mesh, spin-polarised) on 16 vCPUs (AMD EPYC).", "Together these used 25 vCPU-hours.", "Its runs, timed or not, include those on its reference."]}}